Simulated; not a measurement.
{"formula": "C15H12Cl2N2O2", "space_group": "P-1", "property": "effective masses", "method": {"name": "r²SCAN+rVV10 without spin–orbit coupling or phonons, as the bare bands' conductivity masses, averaged over each edge's carriers at 300 K", "program": "The DFT code and BoltzTraP2 26.3.1"}, "notes": ["A carrier's mass is the harmonic mean over directions.", "The distance to the next band is the least at one k-point, among the states within 0.1 eV of the edge.", "A density-of-states mass gives the effective density of states at 300 K, and can lie under the conductivity mass where a band isn't parabolic.", "Values are capped at 50 mₑ. A heavier mass is only rough, and the interpolation's noise can make it far too light.", "Coordinates of k are in the reciprocal axes of the conventional cell.", "The remaining notes are on the crystal's structure and ground state.", "In a crystal of molecules, the gap in r²SCAN+rVV10 was typically 35 to 45% narrower than by G₀W₀ in our tests."], "structure": {"cell": {"a": 7.079, "b": 7.78, "c": 13.465, "alpha": 79.33, "beta": 78.22, "gamma": 70.57}, "sites": [["C", "2i", 0.1063, 0.0946, 0.1963], ["C", "2i", 0.1142, 1.0006, 0.117], ["C", "2i", 0.1322, 0.1238, 0.3704], ["C", "2i", 0.1551, 1.0033, 0.2915], ["C", "2i", 0.1695, 0.8098, 0.1326], ["C", "2i", 0.2158, 0.8091, 0.3053], ["C", "2i", 0.2194, 0.7143, 0.2263], ["C", "2i", 0.2366, 0.306, 0.6954], ["C", "2i", 0.2421, 0.3862, 0.7776], ["C", "2i", 0.2924, 0.0333, 0.6091], ["C", "2i", 0.3001, 0.1147, 0.6961], ["C", "2i", 0.3072, 0.5264, 0.4173], ["C", "2i", 0.3089, 0.2734, 0.8646], ["C", "2i", 0.3664, 0.007, 0.7854], ["C", "2i", 0.3709, 0.0836, 0.8697], ["H", "2i", 0.0637, 0.243, 0.1859], ["H", "2i", 0.0758, 0.0761, 0.044], ["H", "2i", 0.1745, 0.7335, 0.0718], ["H", "2i", 0.1785, 0.4858, 0.4089], ["H", "2i", 0.1771, 0.3931, 0.6293], ["H", "2i", 0.192, 0.5341, 0.7742], ["H", "2i", 0.2577, 0.5661, 0.2383], ["H", "2i", 0.281, 0.899, 0.4625], ["H", "2i", 0.3345, 0.4901, 0.4961], ["H", "2i", 0.3477, 0.8834, 0.6138], ["H", "2i", 0.4219, -0.0047, 0.9373], ["H", "2i", 0.4426, 0.4583, 0.3664], ["O", "2i", 0.0396, 0.2886, 0.3594], ["O", "2i", 0.2661, 0.7214, 0.3974], ["N", "2i", 0.2206, 0.1335, 0.5297], ["N", "2i", 0.224, 0.0389, 0.4544], ["Cl", "2i", 0.3144, 0.3706, 0.9695], ["Cl", "2i", 0.4429, 0.7687, 0.7963]], "relaxed_in": "r²SCAN+rVV10", "starting_structure": "a measured one from the Crystallography Open Database"}, "values": {"electron_mass_mₑ": 30, "electron_masses_by_direction_mₑ": {"at 4° from [111]": 15, "at 17° from the normal to the ac plane": 41, "at 31° from [10−1]": "over 50"}, "electron_density_of_states_mass_mₑ": 13, "effective_density_of_conduction_states_at_300_K_per_cm3": 1.2e+21, "conduction_bottom_at": "near k = (0.52, 0.03, 0.28)", "distance_to_the_next_conduction_band_eV": 0.01, "hole_mass_mₑ": 16, "hole_masses_by_direction_mₑ": {"at 12° from a": 7.1, "at 6° from [1−1−1]": 29, "at 25° from the normal to the ac plane": "over 50"}, "hole_density_of_states_mass_mₑ": 9.0, "effective_density_of_valence_states_at_300_K_per_cm3": 6.8e+20, "valence_top_at": "near k = (0.52, 0.03, 0.28)", "distance_to_the_next_valence_band_eV": 0.09}, "ground_state": {"method": "r²SCAN+rVV10", "program": "dft", "energy_above_hull_meV_per_atom": 336, "magnetic_order": "none"}, "notes_on_the_results": {"notes": ["Electrons, whose edge lies at a point near k = (0.52, 0.03, 0.28): 15.3 mₑ at 4° from [111], 40.8 at 17° from the normal to the ac plane and 87 at 31° from [10−1], with a harmonic mean of 29.6. Their density-of-states mass, with all bands and valleys, is 13.3 mₑ. At the edge's own wavevector, the next band lies 0.11 eV higher. Among the states within 0.1 eV of the edge, that vertical distance falls to about 0.01 eV.", "Holes, whose edge lies at a point near k = (0.52, 0.03, 0.28): 7.11 mₑ at 12° from a, 29.2 at 6° from [1−1−1] and 58 at 25° from the normal to the ac plane, with a harmonic mean of 15.6. Their density-of-states mass, with all bands and valleys, is 9.03 mₑ. At the edge's own wavevector, the next band lies 0.14 eV lower. Among the states within 0.1 eV of the edge, that vertical distance falls to about 0.09 eV.", "The remaining notes are on the crystal's structure and ground state.", "Its volume ends 7% smaller than in the measured structure from which it began. The calculation leaves out thermal and zero-point expansion."], "on_the_method": {"known_error": "We have no test on crystals of molecules or on bands as narrow as its electrons' and holes', whose masses depend strongly on the functional, and whose real carriers often hop as small polarons."}}, "run_times": {"this_property": ["r²SCAN+rVV10 single point with band energies, 5 runs (66 atoms, 18 k-points): from 10 s (bands at 2 k-points) to 60 s (bands at 320 k-points) on 16 vCPUs, summing to 3.1 min.", "BoltzTraP2, band interpolation and Boltzmann transport (66 atoms, 6 bands, 193 irreducible k-points): 3 s on 4 vCPUs (AMD EPYC).", "Together these used 50 vCPU-minutes."]}}